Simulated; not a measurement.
{"material": "amorphous As₄₄Se₅₆", "family": "selector and phase-change alloys", "design": {"base": "Se", "second": "As", "second_percent": 44, "third": null, "third_percent": 0, "fourth": null, "fourth_percent": 0}, "nominal_atomic_percent": {"As": 44.0, "Se": 56.0}, "method": "One cell of this glass, which learned potentials quenched from the melt and DFT then relaxed. One cell's values scatter about the glass's. The melts were cooled under a load, which was chosen to bring six trial glasses near their measured densities. So fast a quench leaves more disorder than a real glass has, and the composition may really crystallise or unmix. VASP then calculated the cells in r²SCAN+rVV10 at one k-point, without spin. A cell counts as relaxed if no force is over 0.15 eV/Å. A learned potential proposes how the ions follow a strain or a field, and directions in which it slides are pinned. That can leave one cell's modulus a fifth too high. The moduli are Voigt's averages, an upper bound. Neighbours are counted within 0.4 Å of the sum of their covalent radii but not across four-membered rings, and their means are over the atoms. The mean bond length averages each kind of bond's median. The formation energy is from the elements' crystals and molecules, whose runs had their own cutoff and k-meshes, with no correction. The electrons' responses are plain r²SCAN's. The spectrum is of independent electrons on a finer mesh, with the empty bands raised by HSE06's shift. Tauc's line is fitted where α is 100,000 to 400,000 per cm. The index is at 1550 nm, from that spectrum alone. The index leaves out the defects' absorption, below the Tauc gap or under 0.25 eV in r²SCAN. A nearly gapless cell's index can be a fifth from the others'.", "check_against_measurements": {"summary": "Against measurements on chalcogenide films and glasses, this method's mean error, and its root-mean-square error in a change, were: density 3% low and 4% (32 cases, and 1 with no value); Young's modulus 14% low and 20% (32 cases); index 7% high and 11% (18 cases); dielectric constant κ 4% high and 24% (8 cases, and 2 with no value); Tauc gap 22% low and 29% (27 cases). Over amorphous materials of all sorts, they were 1% high and 2% for 50 bond lengths, and 1% high and 13% for 53 coordination numbers. Between like materials the Tauc gap did no better than predicting no change. There were too few cases to judge dielectric constant κ. No formation energy or thermal conductivity was compared.", "properties": {"density": {"bar": "met", "least_change_taken_as_resolved": "10%"}, "Young's modulus": {"bar": "missed, with an error in a change of 20%, against a bar of 13% and 44% for predicting no change", "least_change_taken_as_resolved": "22%"}, "refractive index": {"bar": "missed, with an error in a change of 11%, against a bar of 3.5% and 22% for predicting no change", "least_change_taken_as_resolved": "13%"}, "mean bond length": {"bar": "missed, with an error in a change of 2.7% among films, against a bar of 2% and 22% for predicting no change", "least_change_taken_as_resolved": "4%"}, "mean coordination number": {"bar": "missed, with an error in a change of 13% (15% among films), against a bar of 10% and 69% for predicting no change", "least_change_taken_as_resolved": "17%"}}, "failed": {"Tauc gap, between like materials": "an error in a change of 29%, against a bar of 9% and 24% for predicting no change"}}, "atoms_in_the_cell": {"As": 44, "Se": 56}, "density_g_per_cm3": 4.463, "youngs_modulus_gpa": 15.736, "mean_coordination": 2.44, "mean_bond_length_angstrom": 2.432, "formation_energy_ev_per_atom": -0.042, "static_dielectric_constant": 9.51, "refractive_index": 2.82, "tauc_gap_ev": 1.664, "bulk_modulus_gpa": 14.613, "shear_modulus_gpa": 5.958, "electronic_dielectric_constant": 7.555, "hse06_gap_between_levels_at_gamma_ev": 1.663, "failures": [], "structure_from_the_learned_potential": {"cubic_cell_side_angstrom": 14.254, "positions_angstrom": {"As": [[2.538, 7.232, 11.279], [7.022, 5.615, 13.481], [0.769, 10.115, 12.799], [12.905, 4.308, 9.006], [13.616, 1.346, 4.218], [2.516, 11.315, 14.146], [3.438, 0.991, 6.817], [8.276, 0.188, 6.003], [1.394, 7.101, 5.17], [0.493, 6.053, 2.359], [5.68, 0.123, 9.28], [13.939, 10.059, 7.189], [5.258, 3.737, 10.58], [9.668, 9.933, 4.542], [4.184, 3.41, 1.928], [11.781, 2.887, 12.168], [12.366, 0.498, 1.095], [9.946, 7.316, 12.176], [10.066, 12.189, 8.119], [4.305, 0.315, 14.136], [5.117, 8.723, 13.591], [10.52, 11.803, 1.49], [1.565, 13.99, 2.044], [12.153, 6.101, 0.522], [6.165, 9.324, 5.778], [8.013, 8.011, 6.836], [0.174, 2.918, 7.536], [10.819, 12.18, 11.985], [10.425, 3.163, 4.961], [9.977, 1.128, 0.713], [1.246, 14.05, 4.514], [2.178, 10.229, 4.499], [12.449, 6.402, 5.312], [12.239, 13.311, 8.79], [7.084, 2.708, 3.748], [6.897, 5.738, 7.013], [3.91, 4.134, 8.501], [4.267, 6.872, 3.326], [1.104, 2.293, 11.255], [6.737, 8.866, 1.256], [1.62, 10.262, 10.458], [11.698, 9.214, 9.898], [4.016, 11.744, 7.361], [8.01, 10.208, 13.855]], "Se": [[0.233, 4.492, 10.811], [2.568, 1.795, 4.753], [9.743, 10.414, 10.697], [4.792, 6.344, 8.025], [0.002, 6.414, 6.984], [10.197, 9.536, 2.213], [3.967, 5.741, 1.168], [8.116, 5.297, 9.072], [3.953, 13.768, 2.128], [5.917, 10.901, 12.93], [7.351, 13.12, 10.517], [0.767, 8.086, 9.854], [9.08, 7.603, 4.725], [4.625, 1.474, 11.005], [2.742, 8.694, 2.637], [6.022, 10.532, 7.855], [13.308, 4.714, 3.845], [1.547, 7.933, 13.355], [3.025, 5.362, 4.766], [0.911, 11.693, 1.71], [14.192, 4.814, 0.352], [9.186, 14.092, 9.425], [12.132, 13.91, 3.373], [8.853, 4.3, 3.476], [13.522, 1.228, 12.42], [10.942, 4.949, 6.524], [11.268, 2.733, 9.809], [3.155, 2.487, 14.209], [7.443, 10.886, 4.45], [13.234, 7.841, 1.854], [11.583, 9.496, 7.458], [2.449, 13.431, 12.985], [10.348, 13.243, 5.92], [9.164, 5.059, 12.485], [9.927, 1.399, 12.58], [12.914, 12.133, 10.796], [8.32, 12.32, 0.676], [13.857, 12.482, 7.236], [4.884, 13.494, 5.919], [2.747, 8.727, 6.314], [6.436, 7.439, 12.004], [6.458, 2.789, 1.401], [11.752, 10.932, 13.842], [3.851, 12.82, 9.513], [10.433, 7.164, 9.787], [8.903, 2.435, 6.681], [7.407, 3.171, 9.718], [7.944, 6.829, 1.122], [11.59, 2.741, 1.389], [3.776, 9.225, 10.688], [12.304, 6.982, 12.568], [5.098, 2.741, 6.926], [8.156, 0.541, 3.606], [12.786, 1.473, 6.506], [13.98, 9.95, 4.755], [0.888, 1.236, 9.104]]}}, "structure_relaxed_by_dft": {"cubic_cell_side_angstrom": 14.214, "positions_angstrom": {"As": [[2.553, 7.178, 11.106], [7.046, 5.618, 13.408], [0.743, 10.057, 12.641], [12.866, 4.334, 8.939], [13.692, 1.379, 4.155], [2.475, 11.247, 14.05], [3.466, 0.914, 6.877], [8.133, 0.211, 6.041], [1.343, 7.115, 5.114], [0.455, 6.051, 2.377], [5.713, 0.097, 9.453], [13.864, 10.124, 7.106], [5.23, 3.773, 10.625], [9.511, 9.909, 4.507], [4.202, 3.429, 1.966], [11.814, 2.881, 12.12], [12.304, 0.54, 1.083], [9.928, 7.287, 12.063], [9.893, 12.08, 8.112], [4.262, 0.304, 14.155], [5.099, 8.682, 13.53], [10.529, 11.796, 1.498], [1.585, 13.823, 2.067], [12.149, 6.191, 0.472], [6.177, 9.384, 6.078], [8.087, 7.92, 6.888], [0.265, 2.949, 7.547], [10.873, 12.103, 11.974], [10.348, 3.163, 4.966], [9.916, 1.173, 0.668], [1.285, 13.963, 4.545], [2.282, 10.232, 4.438], [12.306, 6.436, 5.296], [12.041, 13.268, 8.739], [7.012, 2.705, 3.698], [6.969, 5.629, 7.067], [3.91, 4.079, 8.492], [4.252, 6.843, 3.318], [1.145, 2.32, 11.186], [6.726, 8.899, 1.217], [1.693, 10.239, 10.304], [11.714, 9.159, 9.752], [4.222, 11.568, 7.625], [7.981, 10.229, 13.749]], "Se": [[0.233, 4.523, 10.753], [2.696, 1.686, 4.755], [9.789, 10.336, 10.646], [4.806, 6.273, 7.965], [14.189, 6.347, 6.908], [10.122, 9.525, 2.191], [3.967, 5.726, 1.141], [8.109, 5.242, 9.188], [3.971, 13.544, 2.12], [5.828, 10.913, 12.914], [7.363, 13.107, 10.743], [0.816, 8.076, 9.677], [8.966, 7.568, 4.683], [4.568, 1.511, 11.075], [2.705, 8.655, 2.594], [6.425, 10.708, 8.084], [13.0, 4.775, 3.729], [1.516, 7.868, 13.196], [2.957, 5.34, 4.716], [0.878, 11.536, 1.699], [14.166, 4.838, 0.339], [9.089, 14.029, 9.437], [12.118, 13.946, 3.381], [8.817, 4.261, 3.403], [13.605, 1.29, 12.504], [10.8, 4.976, 6.531], [11.326, 2.665, 9.741], [2.998, 2.423, 0.139], [7.208, 10.74, 4.402], [13.31, 7.925, 1.749], [11.529, 9.451, 7.3], [2.381, 13.409, 12.974], [10.212, 13.238, 5.949], [9.197, 5.025, 12.432], [9.949, 1.382, 12.487], [12.914, 12.098, 10.686], [8.368, 12.351, 0.616], [13.621, 12.537, 7.091], [4.773, 13.296, 5.986], [2.755, 8.71, 6.263], [6.437, 7.413, 11.918], [6.418, 2.703, 1.339], [11.821, 10.888, 13.84], [3.808, 12.82, 9.614], [10.455, 7.107, 9.669], [8.785, 2.462, 6.682], [7.35, 3.097, 9.783], [7.977, 6.883, 1.058], [11.512, 2.789, 1.337], [3.82, 9.179, 10.592], [12.298, 7.038, 12.473], [5.167, 2.668, 7.006], [8.02, 0.504, 3.634], [12.823, 1.586, 6.422], [14.034, 10.069, 4.673], [0.66, 1.176, 9.145]]}}, "run_times": ["melt and quench on a learned NEP in LAMMPS, and an anneal on PET-MAD-S 1.6, 6 runs (100 atoms): 860 to 1,856 s each on 4 vCPUs (AMD EPYC).", "r²SCAN+rVV10 relaxation in VASP, 6 runs (100 atoms): 531 to 1,775 s each on 16 vCPUs (AMD EPYC, Intel Xeon).", "r²SCAN response to a field in VASP, with no result: 99 s on 16 vCPUs (AMD EPYC).", "r²SCAN+rVV10 elastic constants in VASP, 6 runs (100 atoms): 519 to 1,074 s each on 16 vCPUs (AMD EPYC, Intel Xeon).", "HSE06 levels in VASP, 4 runs (100 atoms): 173 to 224 s each on 16 vCPUs (AMD EPYC, Intel Xeon).", "r²SCAN optical spectrum in VASP, 4 runs (100 atoms): 386 to 587 s each on 16 vCPUs (AMD EPYC, Intel Xeon).", "r²SCAN response to a field in VASP, 3 runs (100 atoms): 964 to 2,015 s each on 16 vCPUs (AMD EPYC, Intel Xeon).", "r²SCAN+rVV10 force constants in VASP, 3 runs (100 atoms): 445 to 616 s each on 16 vCPUs (AMD EPYC)."]}